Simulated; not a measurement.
{"formula": "FeOsO4", "space_group": "I4_1md", "property": "relaxed structure and formation energy", "method": {"name": "r²SCAN+U (U = 2.5 eV on Fe)", "program": "dft", "known_error": "On oxides and halides with a U in our tests, it missed measured formation enthalpies by 0.03 eV per atom and volumes by 1% on average. Its competing phases and elements may have used any of our builds. Put on one zero, their energies agreed within 0.13 meV per atom in nine of ten, but about one magnetic run in fifty ended in another state."}, "notes": ["A learned potential took the relaxation's first steps, and DFT finished it. No distortion of lower symmetry was looked for, except any that an order of spins or orbitals brings, so the crystal may be unstable against one.", "The values with spin–orbit coupling rest on a further run, with no atom moved and the spins started along c. All the others leave it out.", "The hull is built from a list of measured and predicted phases of these elements, in the same method. Most of those were relaxed by a learned potential and then loosely by DFT, which in a few left the potential's cell as it was.", "The energies of the metals with a U, and of O₂, F₂ and Cl₂, each have a shift that is fitted to measured formation enthalpies.", "A label such as O1 counts that element's sites, in the structure's order.", "The formation energy is relative to Fe's fitted energy, hcp Os and O₂'s fitted energy.", "Its two gaps alone don't show whether spin–orbit coupling has inverted the bands.", "The magnetic orders were compared without spin–orbit coupling, which is strong on Os, and can change which is lowest.", "r²SCAN+U can choose the wrong magnetic order, or give one to a crystal that really has none."], "caution": "Some of these results are doubtful; see the notes after them.", "structure": {"cell": {"a": 6.481, "c": 6.088}, "sites": [["Fe", "4a", 0, 0, 0], ["Os", "4a", 0, 0, 0.4872], ["O", "8b", 0, 0.198, 0.2507], ["O", "8b", 0, 0.1982, 0.7312]], "relaxed_in": "r²SCAN+U (U = 2.5 eV on Fe)", "before_relaxation": {"source": "a calculated one from the Open Quantum Materials Database", "space_group": "I4_1md", "cell": {"a": 6.449, "c": 6.123}, "sites": [["Fe", "4a", 0, 0, 0], ["Os", "4a", 0, 0, 0.4883], ["O", "8b", 0, 0.1993, 0.2494], ["O", "8b", 0, 0.1999, 0.7319]]}}, "values": {"formation_energy_eV_per_atom": -1.426, "energy_above_hull_meV_per_atom": 6, "band_gap_eV": 0.15, "gap_is_direct": false, "least_direct_gap_eV": 0.23, "density_g_per_cm3": 8.06, "volume_Å3_per_atom": 10.65, "magnetic_order": "antiferromagnetic", "kind_of_order_is_decided_in_this_method": true, "net_moment_μB_per_formula_unit": 0.0, "formation_energy_with_spin_orbit_eV_per_atom": -1.429, "band_gap_with_spin_orbit_eV": 0.08, "dimensions_of_bonding": 3, "is_polar": true, "nearest_neighbours_Å": {"Os–O": 1.93, "Fe–O": 1.96}, "neighbours": {"Fe": "6 O (2 at 1.96, 2 at 1.99 and 2 at 2.08 Å) [FeO₆ octahedron, angles 76 to 102°]", "Os": "6 O (2 at 1.93 and 4 at 1.96 Å) [OsO₆ octahedron, angles 82 to 97°]", "O1": "1 Os at 1.93 Å and 2 Fe at 1.96 and 1.99 Å", "O2": "2 Os at 1.96 Å and 1 Fe at 2.08 Å"}, "shortest_distances_of_other_pairs_Å": {"Fe–Os": 2.97, "Fe–Fe": 3.58, "Os–Os": 3.58}, "lowest_mixture_of_other_formulas": [{"formula": "Os2O5", "space_group": "C2/c", "share_of_atoms": 0.583, "formation_energy_eV_per_atom": -1.194, "structure_is_from": "OQMD"}, {"formula": "Fe2O3", "space_group": "R-3c", "share_of_atoms": 0.417, "formation_energy_eV_per_atom": -1.703, "structure_is_from": "the Materials Project"}], "energy_above_that_mixture_meV_per_atom": -21}, "notes_on_the_results": {"notes": ["Through its 6 O, Fe shares edges with 2 Os, and corners with 4 Fe (Fe–O–Fe 130°) and 4 Os. Through its 6 O, Os shares edges with 2 Fe, and corners with 4 Fe and 4 Os (Os–O–Os 132°).", "The crystal lies 6 meV per atom above another structure of this formula, one from our own calculations in space group P2_12_12. That structure has a formation energy of −1.433 eV per atom and 10.5 Å³ per atom, and is listed with 12 atoms in its primitive cell. On its own mesh of k-points, that structure's gap is 0.6 eV in r²SCAN+U (a full calculation may find another magnetic order, and a gap that differs by about 1 eV).", "Occupations of the d shells' natural orbitals, out of 1 for each spin, with U = 2.5 eV on Fe: Fe, majority 1.00, 0.99 × 3, 0.97 and minority 0.26 × 2, 0.15, 0.10, 0.06.", "The electrons with a U may settle in several states, and this is the lowest that a search found in this cell.", "The band gap is indirect, from the zone-boundary point k = (1, 0, 0) to Γ. The least direct gap lies at the zone-boundary point k = (1, 0, 0). Here k is in the reciprocal axes of the conventional cell.", "The crystal has moments on Os, which has no U, and in our tests on such compounds so narrow a gap in r²SCAN+U was typically a seventh of HSE06's."]}, "run_times": {"relaxation_and_ground_state": ["The learned potential PET-OMat, first guess at the structure, which DFT may not use (12 atoms): 9 s on 4 vCPUs (Intel Xeon).", "r²SCAN+U single point, 2 runs (12 atoms, spin-polarised): 28 s (72 k-points) and 4.7 min (192 k-points, light settings) on 4 vCPUs (Intel Xeon).", "r²SCAN+U single point (24 atoms, 96 k-points, spin-polarised, light settings): 2.6 min on 16 vCPUs (AMD EPYC).", "r²SCAN+U search for the lowest filling of the orbitals, 2 runs (12 atoms, 3×3×3 k-mesh, spin-polarised, light settings): 13 to 91 s each on 4 vCPUs (Intel Xeon).", "r²SCAN+U single point, 11 runs (12 atoms): from 13 s (45 k-points, spin-polarised, light settings) to 31 s (72 k-points, spin-polarised) on 4 vCPUs, summing to 3.6 min.", "r²SCAN+U single point, 8 runs (spin-polarised): from 10 s (24 atoms, 96 k-points, light settings) to 40 s (12 atoms, 9×9×9 k-mesh) on 16 vCPUs, summing to 2.1 min.", "r²SCAN+U relaxation, 5 runs (spin-polarised): from 10 s (12 atoms, 192 k-points, 6 steps) to 33 s (24 atoms, 96 k-points, 7 steps) on 16 vCPUs (AMD EPYC), summing to 1.9 min.", "r²SCAN+U single point with band energies, 2 runs (12 atoms, 7×7×7 k-mesh, spin-polarised): 9 s (bands at 8 k-points) and 21 s (bands at 147 k-points) on 16 vCPUs (AMD EPYC).", "r²SCAN+U single point with band energies (12 atoms, 5×5×5 k-mesh, bands at 12 k-points, spin-polarised): 31 s on 4 vCPUs (Intel Xeon).", "r²SCAN+U+SOC single point with band energies, 2 runs (12 atoms, 5×5×5 k-mesh): 12 s (bands at 12 k-points) and 16 s (with a search for the band edges over many further k-points) on 16 vCPUs.", "Together these used 2.7 vCPU-hours."]}}